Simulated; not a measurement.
{"formula": "Ba3Cu2O5", "space_group": "Immm", "property": "surface energy and band edges", "of": {"face": "(1 1 2)", "terminations": ["BaO, with Cu at 0.50 Å beneath it as cut", "Cu, with O at 0.33 Å beneath it as cut"]}, "method": {"name": "r²SCAN on a slab, with HSE06 for the band edges that are marked so", "program": "dft", "known_error": "Magnets with a gap are untested, and on ten faces of other crystals ionisation energies were on average 0.8 eV too low in r²SCAN and 0.4 eV off in HSE06, and up to 1.7 and 1.1 too low."}, "notes": ["The slab was started in the crystal's magnetic order, and no other was tried at the face.", "The band edges are the crystal's own, and leave out the face's states in the gap, which either side may hold.", "The moments are sizes, for each element's outermost atoms, however deep those lie. Each is within a sphere whose radius is about 0.4 of its atom's shortest bond, so a change in that bond at the face changes the value by that alone.", "The cut breaks 16.5 Ba–O (2.67 to 2.78 Å) and 5.0 Cu–O (1.96 to 2.03 Å) bonds per nm², for the two new faces together.", "The slab's two sides differ, so its energy and stress are their means, and any pair of numbers is in the order of the terminations.", "The slab's atoms weren't shaken in DFT, so any distortion that orders the orbitals at the face may have been missed. In our tests with a U on six faces whose ions have a choice of orbitals, shaking lowered two surface energies, by 12 and 23%.", "The slab is bare and stoichiometric. A learned potential (PET-OMat) chose its cut and starting positions, from which r²SCAN relaxed it, with its middle held. A reconstruction may have been missed.", "The remaining notes are on the crystal's structure and ground state.", "r²SCAN can choose the wrong magnetic order, or give one to a crystal that really has none."], "caution": "The crystal's structure or ground state is in some doubt; see the notes after the results.", "values": {"mean_surface_energy_J_per_m2": 0.75, "ionisation_energy_eV": [3.12, 4.39], "electron_affinity_eV": [2.22, 3.49], "ionisation_energy_hse06_eV": [3.89, 5.15], "electron_affinity_hse06_eV": [1.61, 2.87], "filled_surface_states_above_valence_top_eV": 0.33, "empty_surface_states_below_conduction_bottom_eV": 0.16, "mean_tensile_surface_stress_averaged_over_directions_N_per_m": 0.2, "outer_atoms_move_out_from_slab_middle_A": [{"O": -0.17, "Ba": -0.12}, {"Cu": -0.4}], "moment_within_spheres_of_topmost_atoms_μB": [{"Cu": 0.33}, {"Cu": 0.0}], "their_moment_within_spheres_in_the_crystal_μB": [{"Cu": 0.44}, {"Cu": 0.44}]}, "structure": {"cell": {"a": 3.806, "b": 4.063, "c": 21.003}, "sites": [["Ba", "2a", 0, 0, 0], ["Ba", "4i", 0, 0, 0.1845], ["Cu", "4i", 0, 0, 0.4065], ["O", "2c", 0.5, 0.5, 0], ["O", "4i", 0, 0, 0.3147], ["O", "4j", 0.5, 0, 0.095]], "relaxed_in": "r²SCAN", "starting_structure": "a calculated one, made by putting other elements into a structure from the Materials Project or the Crystallography Open Database and relaxing it with the learned potential PET-OMat", "slab": {"atoms": 60, "thickness_A": 16.1, "surface_cell": {"a": 5.57, "b": 10.86, "gamma": 91.0}}}, "ground_state": {"method": "r²SCAN", "program": "dft", "energy_above_hull_meV_per_atom": 26, "magnetic_order": "antiferromagnetic"}, "notes_on_the_results": {"notes": ["Another cut of this face gives 0.75 J/m².", "The remaining notes are on the crystal's structure and ground state.", "Without a U, the gap in r²SCAN of a compound with moments on an open d shell can be several times too narrow."]}, "run_times": {"this_property": ["The learned potential PET-OMat, first guess at the structure, which DFT may not use (20 atoms): 9 s on 4 vCPUs (Intel Xeon).", "The learned potential PET-OMat, screening and relaxations of candidate slabs, 4 runs: from 94 s (at most 96 atoms, 1 face) to 6.2 min (at most 200 atoms, 4 faces) on 16 vCPUs (AMD EPYC), summing to 14 min.", "r²SCAN relaxation in a fixed cell (20 atoms, 16 k-points, spin-polarised, cell with vacuum, 3 steps): 28 s on 4 vCPUs (Intel Xeon 6975P-C).", "r²SCAN single point, 12 runs (spin-polarised, cell with vacuum): from 42 s (40 atoms, 6 k-points) to 11 min (120 atoms, 12 k-points) on 16 vCPUs (Intel Xeon), summing to 42 min.", "r²SCAN single point, 4 runs (spin-polarised): from 33 s (20 atoms, 9 k-points, cell with vacuum) to 1.9 min (40 atoms, 84 k-points) on 4 vCPUs, summing to 5.5 min.", "r²SCAN single point (20 atoms, 126 k-points, spin-polarised): 3 s on one H100 GPU.", "r²SCAN relaxation in a fixed cell, 7 runs (spin-polarised, cell with vacuum): from 19 s (40 atoms, 16 k-points, 3 steps) to 11 min (120 atoms, 8 k-points, 6 steps) on 16 vCPUs, summing to 44 min.", "r²SCAN single point with band energies, 5 runs (spin-polarised): from 21 s (20 atoms, 80 k-points, bands at 1 k-point) to 22 min (120 atoms, 12 k-points, bands at 14 k-points, cell with vacuum) on 16 vCPUs (Intel Xeon), summing to 43 min.", "r²SCAN single point with band energies (20 atoms, 20 k-points, bands at 1 k-point, spin-polarised): 26 s on 4 vCPUs (Intel Xeon).", "HSE06 single point with band energies (20 atoms, 20 k-points, bands at 6 k-points, spin-polarised): 93 s on 16 vCPUs (Intel Xeon).", "HSE06 single point, 4 runs (spin-polarised, cell with vacuum): from 65 s (20 atoms, 9 k-points) to 17 min (60 atoms, 6 k-points) on 16 vCPUs (Intel Xeon), summing to 39 min.", "Together these used 49 vCPU-hours and 3 s of an H100.", "These runs were for 4 cuts of its faces together."]}}